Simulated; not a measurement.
{"formula": "La2MgGa7", "space_group": "P-4m2", "property": "surface energy and work function", "of": {"face": "(0 0 1)", "terminations": ["half a plane of Ga, with La at 1.26 Å beneath it as cut", "half a plane of Ga, with MgGa at 1.53 Å beneath it as cut"]}, "method": {"name": "r²SCAN on a slab", "program": "dft", "known_error": "In our r²SCAN tests, work functions were 0.2 eV too low on average and up to 0.7 (37 faces of 16 crystals), and five elements' mean surface energies within 21% of measurement; compounds' are untested."}, "notes": ["The surface stress is rough: in our test on one face of a metal, it went from 0.8 to 1.9 N/m with the mesh and the thickness.", "The cut leaves half of one plane on each side, and a face that ends in a whole plane can have very different values.", "The cut breaks 20.7 La–Ga (3.35 to 3.55 Å), 10.4 La–Mg (3.55 Å), 7.8 Ga–Ga (2.48 to 2.68 Å) and 5.2 Mg–Ga (2.68 Å) bonds per nm², for the two new faces together.", "The slab's two sides differ, so its energy and stress are their means, and any pair of numbers is in the order of the terminations.", "The slab is bare and stoichiometric. A learned potential (PET-OMat) chose its cut and starting positions, from which r²SCAN relaxed it, with its middle held. A reconstruction may have been missed, and no other thickness was tried."], "structure": {"cell": {"a": 4.391, "c": 10.779}, "sites": [["La", "2g", 0, 0.5, 0.2591], ["Mg", "1a", 0, 0, 0], ["Ga", "1b", 0.5, 0.5, 0], ["Ga", "1c", 0.5, 0.5, 0.5], ["Ga", "1d", 0, 0, 0.5], ["Ga", "2g", 0, 0.5, 0.6281], ["Ga", "2g", 0, 0.5, 0.8582]], "relaxed_in": "r²SCAN", "starting_structure": "a calculated one from the Alexandria database", "slab": {"atoms": 20, "thickness_A": 10.8, "surface_cell": {"a": 4.39, "b": 8.78, "gamma": 90.0}}}, "values": {"mean_surface_energy_J_per_m2": 1.03, "work_function_eV": [3.85, 4.24], "mean_tensile_surface_stress_averaged_over_directions_N_per_m": 1.2, "outer_atoms_move_out_from_slab_middle_A": [{"Ga": 0.05}, {"Ga": -0.44}]}, "ground_state": {"method": "r²SCAN", "program": "dft", "energy_above_hull_meV_per_atom": 21, "magnetic_order": "none"}, "notes_on_the_results": {"notes": ["Another cut of this face gives 0.99 J/m², as the mean of its two sides."]}, "run_times": {"this_property": ["The learned potential PET-OMat, first guess at the structure, which DFT may not use (10 atoms): 9 s on 4 vCPUs (AMD EPYC).", "The learned potential PET-OMat, screening and relaxations of candidate slabs, 3 runs (at most 112 atoms): from 39 s (1 face) to 4.8 min (13 faces) on 16 vCPUs (AMD EPYC), summing to 6.3 min.", "r²SCAN relaxation in a fixed cell, 4 runs (cell with vacuum): from 36 s (20 atoms, 45 k-points, 5 steps) to 2.9 min (30 atoms, 36 k-points, 5 steps) on 16 vCPUs (Intel Xeon), summing to 5.4 min.", "r²SCAN single point, 7 runs: from 29 s (10 atoms, 1,170 k-points) to 1.7 min (10 atoms, 1,125 k-points) on 16 vCPUs, summing to 6.7 min.", "Together these used 4.9 vCPU-hours.", "These runs were for 4 cuts of its faces together."]}}